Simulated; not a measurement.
{"formula": "Ti4ZnInN2", "space_group": "P-6m2", "property": "Bader charges", "method": {"name": "r²SCAN, with Bader's analysis of the density", "program": "our DFT code", "known_error": "In our tests on over 100 crystals, our DFT code's and VASP's mean charges of an element differed by 0.01 e in the median, and by about 0.3 e at most, in perchlorates, where our DFT code's match a calculation with all the electrons."}, "notes": ["Sites are numbered by element in the order of the structure's list, and are given only where an element's atoms differ by 0.05 e or more.", "A Bader charge is not an oxidation state: in a salt it's usually smaller, and in an alloy it also counts how the atoms share the space.", "Our own script averages the atoms' charges, and gives any maximum of the density on a bond between two like atoms of a non-metal or metalloid to those atoms.", "Electrons between the atoms, as in an electride, count as an atom's unless the density has a maximum there."], "structure": {"cell": {"a": 3.045, "c": 13.604}, "sites": [["Ti", "2g", 0, 0, 0.3238], ["Ti", "2h", "1/3", "2/3", 0.1601], ["Zn", "1a", 0, 0, 0], ["In", "1d", "1/3", "2/3", 0.5], ["N", "2i", "2/3", "1/3", 0.2415]], "relaxed_in": "r²SCAN", "starting_structure": "a calculated one from the Open Quantum Materials Database"}, "values": {"mean_charges_e": {"Ti": 1.43, "Zn": -0.97, "In": -0.86, "N": -1.94}, "charges_of_unlike_sites_e": {"Ti1": 1.4, "Ti2": 1.46}, "mean_basin_volumes_Å3": {"Ti": 10.2, "Zn": 20.9, "In": 24.2, "N": 11.6}}, "ground_state": {"method": "r²SCAN", "program": "our DFT code", "energy_above_hull_meV_per_atom": 18, "magnetic_order": "none"}, "run_times": {"this_property": ["Our DFT code, r²SCAN single point with Bader charges (8 atoms, 1,024 k-points): 27 s on 4 vCPUs (AMD EPYC)."]}}